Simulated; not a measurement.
{"formula": "Sc2Nb4Ga3C3", "space_group": "C2/c", "property": "electric field gradients and quadrupole couplings", "method": {"name": "r²SCAN", "program": "dft", "known_error": "In our tests on 74 crystals, 83 quadrupole couplings of various elements lay typically 10% from the measured ones, and within 25% four times in five, though small ones can be far off."}, "notes": ["The gradients are for atoms at rest. Vzz is the tensor's principal value of largest size. A coupling is the size of eQVzz/h, for the isotope's tabulated quadrupole moment Q (Stone, IAEA, INDC(NDS)-0833, 2021). A site's number counts its element's sites in the structure's order."], "caution": "Some of these results are doubtful; see the notes after them.", "values": {"sites": {"Sc": {"Vzz_1e21_V_per_m2": 2.29, "asymmetry": 0.34, "isotope": "45Sc", "quadrupole_coupling_size_MHz": 12.2, "highest_NQR_line_MHz": 2.57}, "Nb1": {"Vzz_1e21_V_per_m2": -2.57, "asymmetry": 0.96, "isotope": "93Nb", "quadrupole_coupling_size_MHz": 19.9, "highest_NQR_line_MHz": 3.05}, "Nb2": {"Vzz_1e21_V_per_m2": 2.55, "asymmetry": 0.87, "isotope": "93Nb", "quadrupole_coupling_size_MHz": 19.8, "highest_NQR_line_MHz": 3.08}, "Ga1": {"Vzz_1e21_V_per_m2": -14.2, "asymmetry": 0.36, "Vzz_axis": "at 35° to its shortest bond (to Nb)", "isotope": "69Ga", "quadrupole_coupling_size_MHz": 58.8, "highest_NQR_line_MHz": 30.0}, "Ga2": {"Vzz_1e21_V_per_m2": -14.6, "asymmetry": 0.39, "Vzz_axis": "at 34° to its shortest bond (to Nb)", "isotope": "69Ga", "quadrupole_coupling_size_MHz": 60.3, "highest_NQR_line_MHz": 30.9}, "C1": {"Vzz_1e21_V_per_m2": 0.96, "asymmetry": 0.25}, "C2": {"Vzz_1e21_V_per_m2": -0.63, "asymmetry": 0.67}}}, "structure": {"cell": {"a": 9.571, "b": 5.518, "c": 14.131, "beta": 103.34}, "sites": [["Sc", "8f", 0.0452, 0.0801, 0.8988], ["Nb", "8f", 0.1118, 0.4082, 0.0835], ["Nb", "8f", 0.2258, 0.4202, 0.4165], ["Ga", "4e", 0, 0.4818, 0.25], ["Ga", "8f", 0.2172, 0.132, 0.2517], ["C", "4c", 0.25, 0.25, 0], ["C", "8f", 0.0844, 0.2531, 0.4999]], "relaxed_in": "r²SCAN", "starting_structure": "a calculated one from the Open Quantum Materials Database"}, "ground_state": {"method": "r²SCAN", "program": "dft", "energy_above_hull_meV_per_atom": 0, "magnetic_order": "none"}, "notes_on_the_results": {"notes": ["By Löwdin's projections, Ga1's p orbital along the axis of Vzz holds 1.04 electrons, and the two across it 0.67 each on average; Ga2's p orbital along the axis of Vzz holds 1.04 electrons, and the two across it 0.68 each on average. These counts move charge from anions to cations, so they compare only between sites with like neighbours, and to about 0.03 electron. In our tests such counts followed large changes of a gradient, but not always those of about 10%.", "At Sc, Nb1, Nb2, C1 and C2, a coarser mesh of k-points may change the gradient by up to a quarter, or by 0.04 × 10²¹ V/m² where it is small.", "Where the asymmetry is near 1, Vzz's sign and axis say little."]}, "run_times": {"this_property": ["r²SCAN single point with electric field gradients, 2 runs (24 atoms): 24 s (243 k-points) and 42 s (576 k-points) on 16 vCPUs (AMD EPYC).", "r²SCAN single point (24 atoms, 243 k-points): 74 s on 16 vCPUs (Intel Xeon).", "Together these used 37 vCPU-minutes."]}}